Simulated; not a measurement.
{"material": "amorphous Ni₄₅P₂₃Si₁₈Cu₁₄", "family": "amorphous metals", "design": {"base": "Ni", "second": "Cu", "second_percent": 14, "third": "P", "third_percent": 23, "fourth": "Si", "fourth_percent": 18}, "nominal_atomic_percent": {"Cu": 14.0, "Ni": 45.0, "P": 23.0, "Si": 18.0}, "method": "One cell of this glass, which learned potentials quenched from the melt and DFT then relaxed. One cell's values scatter about the glass's. So fast a quench leaves more disorder than a real glass has, and the composition may really crystallise or unmix. VASP then calculated the cells in r²SCAN at one k-point, without spin. A cell counts as relaxed if no force is over 0.15 eV/Å. For the moduli, our DFT code relaxed the atoms of this cell further, to a tolerance of 0.01 eV/Å, in r²SCAN at one k-point, at VASP's volume and with spin treated as in VASP. No atom moved by more than 0.04 Å. Our DFT code then relaxed the atoms again under each of six strains, at ±1%. A cell gives no moduli if an atom then moves by over 0.15 Å. One k-point is coarse for a metal, so a finer mesh could move the moduli either way. The moduli are Voigt's averages, an upper bound. Neighbours are counted within the mean of their solid-angle shells (but within 0.4 Å of the sum of their covalent radii for a pair of B or P with B, Si, P or Ge), and their means are over the atoms. The mean bond length averages each kind of bond's median. The formation energy is from the elements' crystals and molecules, whose runs had their own cutoff and k-meshes, with no correction.", "check_against_measurements": {"summary": "Against measurements on amorphous metals, this method's mean error, and its root-mean-square error in a change, were: density 3% high and 9% (31 cases); Young's modulus 9% low and 17% (58 cases, and 2 with no value). Over amorphous materials of all sorts, they were 1% high and 2% for 50 bond lengths, and 1% high and 13% for 53 coordination numbers. No formation energy or thermal conductivity was compared. Magnetisations were compared almost only for alloys rich in Fe, Co and Ni. The spins start parallel, so a dilute alloy can keep a moment here and really be no ferromagnet, as Co₄₅Y₅₅ did, with 0.12 T. Moduli for which DFT relaxed the atoms under strain, as here, weren't compared with measurements. In those that were, a learned potential proposed how the atoms shift, which relaxes them less fully, and so gives stiffer values. So this record's method is probably further below measured moduli, on average, than that comparison shows.", "properties": {"density": {"bar": "missed, with an error in a change of 9%, against a bar of 5.5% and 80% for predicting no change", "least_change_taken_as_resolved": "10%"}, "Young's modulus": {"bar": "unchecked", "least_change_taken_as_resolved": "22%"}}}, "atoms_in_the_cell": {"Cu": 14, "Ni": 44, "P": 22, "Si": 18}, "density_g_per_cm3": 6.456, "youngs_modulus_gpa": 101.451, "mean_coordination": 9.694, "mean_bond_length_angstrom": 2.441, "formation_energy_ev_per_atom": -0.276, "bulk_modulus_gpa": 146.774, "shear_modulus_gpa": 36.63, "failures": [], "structure_from_the_learned_potential": {"cubic_cell_side_angstrom": 10.609, "positions_angstrom": {"Cu": [[0.84, 1.554, 1.756], [2.223, 3.829, 8.747], [6.607, 6.991, 3.666], [5.978, 2.275, 6.207], [5.317, 10.183, 1.39], [7.36, 6.133, 6.1], [5.453, 9.221, 3.815], [3.681, 4.488, 6.673], [8.614, 9.155, 6.098], [8.649, 4.065, 1.909], [3.225, 5.09, 3.943], [6.873, 0.132, 5.344], [1.397, 3.964, 0.59], [0.933, 0.181, 3.958]], "Ni": [[7.246, 6.348, 1.352], [3.728, 6.885, 9.391], [3.029, 9.013, 1.941], [2.659, 8.982, 8.262], [4.963, 5.305, 0.972], [4.258, 0.515, 5.173], [7.399, 2.418, 4.056], [0.613, 7.005, 7.056], [1.732, 8.152, 10.563], [6.709, 2.958, 8.768], [10.022, 2.245, 4.112], [8.39, 5.78, 9.805], [1.339, 3.834, 4.849], [10.588, 3.158, 7.091], [6.608, 2.428, 1.704], [10.294, 8.682, 4.179], [7.768, 10.42, 0.409], [5.273, 8.818, 8.455], [3.564, 1.883, 7.168], [9.885, 9.119, 10.608], [5.566, 4.347, 4.904], [10.4, 7.024, 9.452], [9.688, 10.233, 2.205], [5.175, 7.737, 1.071], [5.789, 0.71, 8.192], [3.406, 7.507, 3.913], [0.056, 2.367, 9.643], [10.44, 6.614, 2.622], [9.877, 5.308, 5.828], [1.16, 0.078, 9.854], [4.414, 3.256, 2.673], [3.171, 0.988, 2.902], [4.225, 8.56, 5.992], [5.167, 6.487, 7.293], [1.933, 0.102, 6.454], [4.908, 4.723, 9.131], [3.572, 0.431, 9.317], [1.846, 8.411, 5.567], [7.441, 7.638, 8.087], [7.287, 0.065, 2.882], [8.014, 4.942, 4.097], [4.424, 1.705, 0.713], [8.32, 4.369, 7.623], [8.364, 2.375, 10.588]], "P": [[7.3, 9.632, 9.023], [9.796, 4.173, 10.54], [6.362, 1.348, 10.34], [9.189, 7.202, 0.811], [2.747, 0.311, 0.816], [1.719, 6.02, 9.678], [0.189, 9.316, 6.581], [6.1, 4.413, 7.209], [3.514, 6.583, 2.019], [1.394, 4.925, 6.841], [9.893, 0.683, 0.238], [2.977, 9.655, 4.127], [1.498, 6.198, 1.29], [7.863, 0.428, 7.411], [3.655, 3.73, 0.31], [0.929, 1.824, 5.677], [10.144, 4.598, 3.661], [4.858, 6.452, 5.086], [2.15, 3.12, 2.846], [0.473, 8.922, 8.753], [4.094, 10.337, 7.244], [9.188, 6.367, 7.763]], "Si": [[8.611, 3.304, 5.686], [8.898, 7.017, 4.435], [3.743, 2.773, 4.93], [8.738, 1.704, 2.239], [6.08, 6.722, 9.774], [6.418, 8.329, 6.156], [3.891, 8.975, 10.341], [6.315, 4.542, 2.688], [9.066, 0.129, 4.29], [7.12, 8.653, 1.866], [6.847, 4.313, 0.023], [1.11, 6.519, 4.58], [8.885, 2.267, 8.265], [2.944, 6.944, 7.213], [4.47, 2.522, 9.099], [1.539, 1.598, 8.173], [5.459, 1.26, 3.372], [0.686, 8.685, 2.007]]}}, "structure_relaxed_by_dft": {"cubic_cell_side_angstrom": 10.622, "positions_angstrom": {"Cu": [[0.847, 1.558, 1.782], [2.184, 3.772, 8.763], [6.727, 6.979, 3.698], [5.896, 2.275, 6.2], [5.282, 10.205, 1.467], [7.397, 6.13, 6.115], [5.468, 9.186, 3.828], [3.678, 4.465, 6.655], [8.653, 9.265, 6.12], [8.646, 4.098, 1.897], [3.262, 5.059, 3.957], [6.812, 0.1, 5.375], [1.404, 3.981, 0.618], [0.922, 0.163, 3.922]], "Ni": [[7.221, 6.415, 1.309], [3.705, 6.958, 9.344], [3.053, 9.028, 1.959], [2.654, 9.02, 8.223], [4.965, 5.317, 0.974], [4.251, 0.476, 5.17], [7.439, 2.326, 4.127], [0.592, 6.974, 7.112], [1.748, 8.184, 10.561], [6.71, 2.991, 8.811], [10.006, 2.27, 4.123], [8.411, 5.752, 9.844], [1.317, 3.835, 4.875], [0.001, 3.15, 7.116], [6.627, 2.491, 1.71], [10.257, 8.704, 4.146], [7.793, 10.447, 0.433], [5.286, 8.821, 8.503], [3.54, 1.891, 7.158], [9.927, 9.148, 0.032], [5.575, 4.324, 4.872], [10.389, 7.032, 9.473], [9.669, 10.24, 2.209], [5.147, 7.779, 0.922], [5.791, 0.742, 8.23], [3.368, 7.478, 3.938], [0.085, 2.38, 9.631], [10.517, 6.664, 2.621], [9.883, 5.284, 5.864], [1.172, 0.092, 9.9], [4.44, 3.275, 2.669], [3.205, 0.999, 2.923], [4.218, 8.578, 6.032], [5.157, 6.502, 7.242], [1.936, 0.05, 6.379], [4.89, 4.765, 9.137], [3.547, 0.477, 9.294], [1.807, 8.361, 5.574], [7.452, 7.676, 8.101], [7.281, 0.057, 2.897], [8.038, 4.842, 4.153], [4.441, 1.726, 0.691], [8.351, 4.325, 7.647], [8.391, 2.375, 10.603]], "P": [[7.296, 9.675, 9.057], [9.847, 4.149, 10.577], [6.383, 1.36, 10.368], [9.21, 7.229, 0.831], [2.773, 0.339, 0.838], [1.733, 6.047, 9.654], [0.2, 9.267, 6.684], [6.104, 4.417, 7.203], [3.57, 6.637, 2.008], [1.41, 4.93, 6.882], [9.92, 0.719, 0.273], [2.952, 9.637, 4.158], [1.56, 6.26, 1.267], [7.879, 0.421, 7.461], [3.65, 3.738, 0.282], [0.905, 1.801, 5.669], [10.179, 4.651, 3.615], [4.926, 6.457, 5.017], [2.16, 3.136, 2.867], [0.474, 8.935, 8.801], [4.128, 10.379, 7.25], [9.161, 6.349, 7.789]], "Si": [[8.655, 3.245, 5.744], [9.004, 6.935, 4.425], [3.68, 2.737, 4.899], [8.738, 1.712, 2.253], [6.089, 6.684, 9.737], [6.45, 8.321, 6.124], [3.853, 9.068, 10.317], [6.345, 4.595, 2.679], [9.053, 0.157, 4.299], [7.065, 8.67, 1.869], [6.824, 4.347, 0.025], [1.125, 6.468, 4.569], [8.891, 2.251, 8.291], [2.92, 6.955, 7.19], [4.469, 2.561, 9.067], [1.505, 1.515, 8.11], [5.471, 1.296, 3.394], [0.689, 8.719, 2.015]]}}, "run_times": ["tight r²SCAN relaxation in our DFT code, 6 runs (98 to 102 atoms): 27 to 98 s each on 16 vCPUs (AMD EPYC, Intel Xeon).", "r²SCAN relaxations in our DFT code at a strain of each sign, 14 runs (98 to 102 atoms): 43 to 175 s each on 16 vCPUs (AMD EPYC, Intel Xeon)."]}